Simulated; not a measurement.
{"material": "amorphous SiO₂/largely crystalline HfO₂ with an oxide layer of 50% Ra and 50% Th", "family": "dipole layers between amorphous silica and largely crystalline hafnia", "design": {"dopant": "Ra", "codopant": "Th", "share": 50}, "added_cations_1e14_per_cm2": {"Ra": 3.63, "Th": 3.63}, "method": "Learned potentials made this structure. NEP89 quenched the two films, and PET-MAD relaxed them, and then, with every mass set to 25 u, melted the middle of the stack at 5000 K, held it at 3200 K for 4.5 ps, cooled it to 1400 K in 9 ps and then to 100 K, and relaxed it. r²SCAN at 500 eV (PAW, Γ point, dipole correction) then relaxed it for up to 12 steps, towards 0.12 eV/Å. Atoms tagged 0 stayed where the potentials put them, and those tagged 2 moved as one body. The undoped stacks' and crystalline oxides' values were calculated beforehand in the DFT code, with the same PAW files. A threshold shift is the vacuum step of a blank, which is the same stack with a layer of HfO₂, less this stack's.", "check_against_measurements": "This method missed its check: for six elements, differences between mean shifts were 0.32 V off, where 0.25 was allowed and predicting no change gives 0.44. That supports a large change's direction, and not its size. The other quantities are unchecked. No measured shift was compared for Ra. No measured shift was compared for Th.", "limits": "There is no silicon channel, gate metal or fixed charge, and the layer was put at the interface by hand. The potentials have no explicit long-range electrostatics. PET-MAD's energies favour large dipoles more than r²SCAN's do, so it probably exaggerates differences between layers. The slab's free faces can set its gap. The melt's height is fixed by an assumed volume for each oxide, which the added thickness mostly repeats.", "note": "This is one small glass. Its step scatters from glass to glass by 0.6 to 1.2 V, depending on the layer, so only the mean of many is a prediction. A state's shares are as the DFT code divides it among the atoms, and another division would give other shares.", "zero_of_the_shifts": "The blank only adds HfO₂ to HfO₂, which should shift nothing, yet its vacuum step lies 0.26 ± 0.05 V from that of the stack with no layer, for an unknown cause. So the zero of these shifts is unsure by about that much, and those from the blank were mostly more negative than the measured ones.", "threshold_shift_of_all_cells_V": {"mean": -0.759, "standard_error": 0.076, "cells": 128, "mean_from_the_stack_with_no_layer": -0.494}, "r2SCAN": {"vacuum_step_hafnia_less_silica_eV": 0.03, "slab_gap_eV": 3.652, "highest_filled_state_shares": {"O": 0.94, "Si": 0.0, "Hf": 0.01, "Ra": 0.01, "Th": 0.03}, "lowest_empty_state_shares": {"O": 0.44, "Si": 0.08, "Hf": 0.0, "Ra": 0.01, "Th": 0.47}, "threshold_shift_V": -1.325, "largest_force_left_eV_per_angstrom": 0.112, "dopants": {"Ra": {"effective_coordination_number": 5.54, "oxygen_bond_angstrom": 2.764, "share_of_its_oxygens_on_Si": 0.43, "share_of_its_oxygens_on_Hf": 0.71}, "Th": {"effective_coordination_number": 5.44, "oxygen_bond_angstrom": 2.313, "share_of_its_oxygens_on_Si": 0.45, "share_of_its_oxygens_on_Hf": 0.64}}, "Si_O_Si_bridges": 41, "oxygens_on_one_Si": 14, "O_O_bonds": 0}, "structure_from_the_learned_potentials": {"cell_angstrom": [10.5, 10.5, 30.0], "elements": "O O Si O O O O Si O O O Si O O O Si O Si Si O O O O O O O Si O Si Si O O O Si O O Si O Si O Si O O O O Si O O Si O Si O O O O Si O O Si O O Si Si O O Si Si O Si Si O O O O Hf O O O O O O O O O Hf Hf O Hf Hf O O Hf O Hf O O O Hf O Hf Hf O O O O O O Hf Hf O O O Hf Hf O O Hf O Hf O O Hf O O O Hf O O O O Hf Hf O Hf O O O Hf O O O O Hf Hf O Ra Ra O O O O Th O O O Th Th O O Th Ra O O Ra", "tags": "10001001100001100100101100100110101011111001100111110011100001001111001122121112221222121112211211212121222122111212121122221221111222112111212111111111111111111111", "positions_angstrom": [[6.457, 9.228, 10.012], [10.329, 9.98, 5.569], [3.38, 1.358, 6.272], [6.757, 5.049, 8.466], [0.546, 9.196, 10.15], [6.169, 8.656, 5.768], [4.841, 9.188, 7.951], [3.368, 8.946, 11.832], [2.884, 4.634, 11.482], [3.032, 5.545, 5.344], [8.821, 7.913, 5.645], [7.364, 7.682, 6.312], [7.902, 3.769, 6.497], [8.31, 7.403, 10.432], [3.194, 2.135, 10.555], [0.332, 0.782, 6.387], [10.494, 8.426, 7.677], [4.172, 2.097, 9.273], [10.331, 9.633, 8.766], [9.469, 2.91, 8.493], [9.135, 4.383, 10.687], [4.723, 3.605, 9.093], [5.031, 5.83, 10.454], [5.354, 0.941, 9.496], [10.488, 4.592, 6.789], [1.016, 7.548, 5.378], [10.262, 3.676, 9.788], [3.54, 8.05, 6.006], [9.413, 3.357, 6.932], [3.957, 5.857, 11.712], [2.187, 2.645, 13.025], [0.295, 0.471, 7.99], [0.768, 2.905, 10.806], [10.304, 8.426, 6.047], [3.233, 7.312, 11.757], [1.853, 0.997, 5.951], [0.361, 9.691, 11.744], [3.107, 10.15, 16.29], [1.222, 2.667, 14.345], [9.785, 7.052, 17.307], [2.259, 3.11, 11.475], [9.912, 2.078, 6.065], [6.963, 6.157, 6.008], [6.653, 3.776, 10.826], [0.763, 4.815, 9.235], [3.625, 4.202, 6.11], [1.872, 6.428, 7.509], [1.977, 9.707, 12.174], [7.783, 8.395, 9.37], [3.816, 9.436, 10.34], [5.81, 4.622, 9.706], [9.804, 0.431, 11.5], [3.558, 1.579, 7.879], [3.666, 2.724, 5.42], [1.951, 2.352, 15.758], [5.048, 9.807, 9.409], [4.588, 9.302, 12.871], [4.324, 0.111, 5.805], [2.386, 6.914, 6.025], [5.187, 4.408, 6.477], [7.48, 7.823, 7.911], [5.732, 10.429, 13.324], [4.714, 9.126, 6.35], [2.556, 3.998, 7.333], [7.748, 5.466, 18.448], [7.993, 3.933, 11.731], [4.838, 5.915, 14.683], [0.411, 4.094, 14.493], [6.7, 4.818, 6.854], [1.29, 4.928, 7.745], [7.331, 9.938, 12.976], [8.711, 9.781, 9.14], [6.375, 5.797, 24.592], [1.125, 8.551, 22.831], [2.794, 3.257, 19.304], [1.117, 5.823, 22.64], [0.037, 0.058, 16.662], [8.398, 7.814, 19.865], [3.315, 7.694, 17.667], [4.629, 8.553, 22.82], [4.628, 0.578, 22.635], [6.376, 0.547, 24.587], [0.935, 7.61, 19.562], [2.873, 5.798, 24.586], [9.878, 9.671, 23.129], [8.124, 1.834, 24.224], [2.825, 4.522, 21.016], [8.124, 7.083, 24.222], [0.973, 0.848, 20.527], [1.167, 2.09, 18.746], [8.14, 1.982, 15.487], [4.625, 1.836, 24.218], [4.624, 3.302, 22.829], [4.579, 0.726, 20.416], [6.438, 4.626, 21.017], [9.875, 8.236, 24.656], [7.968, 10.296, 18.864], [8.002, 0.879, 20.577], [6.373, 8.238, 24.644], [4.68, 5.558, 20.491], [4.625, 7.088, 24.213], [9.967, 9.96, 20.886], [6.373, 2.988, 24.653], [8.533, 4.828, 15.803], [1.121, 3.299, 22.829], [9.872, 5.794, 24.592], [8.131, 8.548, 22.831], [8.948, 3.431, 14.429], [9.87, 4.418, 23.122], [9.872, 2.986, 24.649], [4.326, 4.626, 15.467], [1.402, 4.758, 18.819], [7.917, 5.936, 20.402], [2.872, 4.419, 23.122], [9.81, 5.126, 20.752], [2.878, 8.237, 24.643], [2.844, 8.542, 19.399], [9.878, 0.545, 24.601], [1.9, 0.859, 17.172], [3.151, 6.95, 20.531], [2.873, 2.987, 24.649], [2.878, 9.67, 23.118], [8.131, 0.572, 22.644], [4.626, 5.823, 22.636], [9.677, 1.965, 20.418], [1.123, 1.834, 24.221], [2.88, 0.546, 24.586], [6.58, 8.007, 17.507], [6.284, 1.801, 20.086], [6.374, 9.932, 21.046], [7.934, 6.602, 16.663], [6.375, 4.419, 23.123], [8.122, 3.294, 22.829], [1.122, 7.085, 24.22], [1.471, 10.082, 18.873], [2.876, 1.89, 20.787], [8.123, 5.822, 22.64], [1.236, 5.883, 20.489], [4.383, 4.433, 18.851], [2.907, 9.87, 21.007], [1.121, 0.576, 22.64], [10.424, 1.704, 14.137], [6.382, 9.671, 23.118], [6.585, 8.734, 19.376], [5.683, 0.021, 14.922], [7.994, 7.329, 12.937], [1.812, 5.905, 16.334], [8.344, 2.497, 12.409], [6.27, 6.524, 15.215], [5.992, 7.045, 20.247], [4.871, 5.661, 13.038], [9.142, 10.366, 14.856], [10.153, 8.964, 13.016], [4.7, 9.639, 19.028], [3.777, 7.145, 14.916], [4.739, 8.747, 16.22], [9.893, 8.932, 18.501], [7.983, 4.768, 13.088], [5.731, 1.137, 12.264], [7.658, 0.766, 11.135], [5.559, 2.795, 16.766], [8.436, 8.447, 15.543], [3.717, 1.683, 18.315], [9.496, 3.457, 18.222]]}, "structure_after_r2SCAN": {"cell_angstrom": [10.5, 10.5, 30.0], "elements": "O O Si O O O O Si O O O Si O O O Si O Si Si O O O O O O O Si O Si Si O O O Si O O Si O Si O Si O O O O Si O O Si O Si O O O O Si O O Si O O Si Si O O Si Si O Si Si O O O O Hf O O O O O O O O O Hf Hf O Hf Hf O O Hf O Hf O O O Hf O Hf Hf O O O O O O Hf Hf O O O Hf Hf O O Hf O Hf O O Hf O O O Hf O O O O Hf Hf O Hf O O O Hf O O O O Hf Hf O Ra Ra O O O O Th O O O Th Th O O Th Ra O O Ra", "tags": "10001001100001100100101100100110101011111001100111110011100001001111001122121112221222121112211211212121222122111212121122221221111222112111212111111111111111111111", "positions_angstrom": [[6.443, 9.199, 9.99], [10.329, 9.98, 5.569], [3.38, 1.358, 6.272], [6.757, 5.049, 8.466], [0.543, 9.162, 10.126], [6.169, 8.656, 5.768], [4.841, 9.188, 7.951], [3.317, 8.89, 11.814], [2.817, 4.595, 11.418], [3.032, 5.545, 5.344], [8.821, 7.913, 5.645], [7.364, 7.682, 6.312], [7.902, 3.769, 6.497], [8.359, 7.452, 10.426], [3.159, 2.103, 10.511], [0.332, 0.782, 6.387], [10.494, 8.426, 7.677], [4.172, 2.096, 9.273], [10.331, 9.633, 8.766], [9.469, 2.91, 8.493], [9.11, 4.415, 10.616], [4.723, 3.605, 9.093], [4.936, 5.863, 10.339], [5.342, 0.925, 9.482], [10.488, 4.592, 6.789], [1.016, 7.548, 5.378], [10.257, 3.675, 9.784], [3.54, 8.05, 6.006], [9.413, 3.357, 6.932], [3.886, 5.822, 11.625], [2.193, 2.536, 12.971], [0.295, 0.471, 7.99], [0.725, 2.862, 10.793], [10.304, 8.426, 6.047], [3.151, 7.267, 11.692], [1.853, 0.997, 5.951], [0.313, 9.548, 11.746], [2.883, 9.793, 16.098], [1.21, 2.486, 14.286], [9.654, 6.816, 17.157], [2.228, 3.06, 11.452], [9.912, 2.078, 6.065], [6.963, 6.157, 6.008], [6.618, 3.846, 10.827], [0.779, 4.796, 9.233], [3.625, 4.202, 6.11], [1.872, 6.428, 7.509], [1.927, 9.636, 12.171], [7.799, 8.41, 9.36], [3.793, 9.415, 10.333], [5.781, 4.652, 9.691], [9.736, 0.279, 11.542], [3.558, 1.579, 7.879], [3.666, 2.724, 5.42], [1.956, 2.12, 15.668], [5.03, 9.791, 9.418], [4.552, 9.233, 12.836], [4.324, 0.111, 5.805], [2.386, 6.914, 6.025], [5.187, 4.408, 6.477], [7.48, 7.823, 7.911], [5.642, 10.402, 13.338], [4.714, 9.126, 6.35], [2.556, 3.998, 7.333], [7.584, 5.217, 18.283], [7.996, 3.938, 11.675], [4.705, 5.724, 14.55], [0.404, 3.91, 14.447], [6.7, 4.818, 6.854], [1.29, 4.928, 7.745], [7.226, 9.898, 12.983], [8.705, 9.802, 9.084], [6.234, 5.555, 24.397], [0.984, 8.309, 22.636], [2.665, 3.015, 19.108], [0.976, 5.581, 22.445], [-0.063, -0.181, 16.554], [8.268, 7.556, 19.706], [3.268, 7.402, 17.54], [4.488, 8.311, 22.624], [4.487, 0.336, 22.439], [6.234, 0.305, 24.392], [0.83, 7.344, 19.342], [2.732, 5.556, 24.39], [9.737, 9.429, 22.934], [7.982, 1.592, 24.029], [2.681, 4.258, 20.819], [7.983, 6.841, 24.026], [0.831, 0.635, 20.341], [1.037, 1.841, 18.577], [8.086, 1.786, 15.292], [4.484, 1.594, 24.023], [4.483, 3.059, 22.634], [4.433, 0.488, 20.193], [6.288, 4.372, 20.837], [9.734, 7.994, 24.461], [7.849, 10.029, 18.703], [7.863, 0.646, 20.388], [6.232, 7.996, 24.448], [4.542, 5.297, 20.29], [4.484, 6.846, 24.018], [9.836, 9.715, 20.698], [6.232, 2.746, 24.458], [8.435, 4.606, 15.695], [0.98, 3.057, 22.633], [9.731, 5.552, 24.397], [7.99, 8.306, 22.636], [8.933, 3.278, 14.331], [9.729, 4.176, 22.926], [9.731, 2.744, 24.454], [4.186, 4.393, 15.227], [1.295, 4.519, 18.616], [7.776, 5.679, 20.224], [2.73, 4.177, 22.926], [9.675, 4.868, 20.565], [2.737, 7.995, 24.447], [2.727, 8.274, 19.24], [9.737, 0.303, 24.405], [1.828, 0.595, 17.038], [3.009, 6.687, 20.372], [2.731, 2.745, 24.453], [2.737, 9.428, 22.922], [7.99, 0.33, 22.448], [4.485, 5.581, 22.441], [9.539, 1.722, 20.252], [0.982, 1.592, 24.025], [2.738, 0.304, 24.39], [6.471, 7.776, 17.373], [6.145, 1.557, 19.894], [6.238, 9.701, 20.865], [7.808, 6.371, 16.548], [6.234, 4.177, 22.928], [7.98, 3.052, 22.634], [0.981, 6.843, 24.025], [1.359, 9.828, 18.728], [2.738, 1.65, 20.608], [7.981, 5.58, 22.444], [1.1, 5.622, 20.279], [4.255, 4.166, 18.663], [2.814, 9.61, 20.826], [0.979, 0.334, 22.444], [10.426, 1.523, 14.035], [6.24, 9.428, 22.923], [6.453, 8.477, 19.236], [5.517, -0.012, 14.923], [7.679, 7.249, 12.918], [1.642, 5.767, 16.161], [8.373, 2.473, 12.254], [6.118, 6.335, 15.122], [5.855, 6.786, 20.077], [4.864, 5.59, 12.886], [9.107, 10.177, 14.754], [10.111, 8.745, 12.955], [4.585, 9.379, 18.83], [3.646, 6.957, 14.753], [4.616, 8.499, 16.113], [9.765, 8.695, 18.365], [8.027, 4.715, 13.05], [5.667, 1.122, 12.282], [7.613, 0.698, 11.164], [5.457, 2.552, 16.538], [8.302, 8.269, 15.41], [3.591, 1.38, 18.162], [9.418, 3.258, 18.026]]}, "run_times": ["melt and quench of 2 cells with the learned potential PET-MAD, 64 runs (164 atoms): 2,146 to 8,077 s each on 4 vCPUs (AMD EPYC, Intel Xeon).", "r²SCAN relaxation, 128 runs (164 atoms): 296 to 2,464 s each on 16 vCPUs (AMD EPYC, Intel Xeon).", "HSE06 single point, 4 runs (164 atoms): 992 to 1,272 s each on 16 vCPUs (Intel Xeon)."]}